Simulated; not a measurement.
{"formula": "TlPbCeCl6", "space_group": "P-31c", "property": "refractive index and optical absorption", "method": {"name": "r²SCAN+U by independent particles, moved to HSE06's gap, without excitons, local fields, phonons or spin–orbit coupling", "program": "dft", "known_error": "We have no test on magnets, and in our tests on 54 other crystals with direct gaps over 1.2 eV, it missed the refractive index measured below the gap by 3% on average."}, "notes": ["Spin–orbit coupling, which is left out, splits a partly filled f shell, and may change the gap and this spectrum markedly.", "The onsets share the error of HSE06's gap. We have no test on such magnets, and in our tests on 44 magnetic insulators of 3d metals HSE06 missed the measured gap by 0.7 eV on average.", "The remaining notes are on the crystal's structure and ground state.", "In our tests on UO₂, CeO₂ and CeF₃, the gap in r²SCAN+U was about 1 to 3 eV too narrow (against the measured gaps in Chen and Kaltsoyannis, J. Phys. Chem. C 126, 11426, 2022; Lukens et al., Chemical Science, 2023; and Itoh et al., Journal of Luminescence, 2009).", "r²SCAN+U can choose the wrong magnetic order, or give one to a crystal that really has none."], "caution": "The crystal's structure or ground state is in some doubt; see the notes after the results.", "values": {"refractive_index_at_long_wavelengths": 1.7, "electronic_permittivity": 2.89, "refractive_index_at_589_nm": 1.72, "refractive_index_at_589_nm_by_polarisation": {"across c": 1.73, "along c": 1.69}, "birefringence_at_long_wavelengths": 0.038, "birefringence_at_589_nm": 0.04, "abbe_number": 45, "onset_of_direct_absorption_at_1_per_μm_eV": 6.18, "onset_above_band_gap_eV": 1.34, "onset_of_direct_absorption_at_10_per_μm_eV": 7.46, "direct_absorption_at_589_nm_per_μm": 0, "efficiency_of_an_ideal_solar_cell_0.5_μm_thick_by_direct_absorption_percent": 0.0}, "structure": {"cell": {"a": 7.462, "c": 13.143}, "sites": [["Tl", "2b", 0, 0, 0], ["Pb", "2c", "1/3", "2/3", 0.25], ["Ce", "2d", "2/3", "1/3", 0.25], ["Cl", "12i", 0.0125, 0.3707, 0.6324]], "relaxed_in": "r²SCAN+U (U = 1 eV on Ce)", "starting_structure": "a calculated one from the Alexandria database"}, "ground_state": {"method": "r²SCAN+U", "program": "dft", "energy_above_hull_meV_per_atom": 51, "magnetic_order": "ferromagnetic", "kind_of_order_is_decided_in_this_method": false}, "notes_on_the_results": {"notes": ["Every transition is moved up by 2.67 eV, which makes the least direct gap 4.83 eV, as in HSE06. That is also its band gap.", "The transition across r²SCAN+U's least direct gap, at M, is forbidden or nearly so: its Kane energy 2|p|²/m is under 0.01 eV. The first transition at that point whose mean Kane energy is 1 eV or more lies 2.94 eV higher.", "Direct absorption that is under 1 per μm, but can still matter in a thick piece, begins at the least direct gap of 4.83 eV.", "Some polarisation reaches 1 per μm at 6.15 eV, and at 6.32 eV all of them do, a spread of 0.17 eV. By axis, it is first reached at 6.15 eV across c and 6.32 eV along c. In between, the strongest absorption falls back to 1.3 per μm, at 6.25 eV.", "Up to 12 eV, the mean ε₂, smoothed by 0.1 eV, has peaks of 6.2 at 8.0 eV, 7.4 at 9.1 eV and 3.5 at 11.8 eV.", "The shift exceeds the gap that it corrects, so the strength of the absorption near the edge is uncertain. Where that absorption is strong, the index is uncertain too, even at long wavelengths. In a magnet one shift for all transitions is crude, and those within an ion's own shell, which colour many such crystals, are missing. With Tl and Pb, spin–orbit coupling could lower the edge by anything from almost nothing to about 1.2 eV, and no value from this spectrum is corrected for that. If p, d or f levels of Tl and Pb form a band edge, spin–orbit coupling mixes them, which can brighten a weak or forbidden transition, though not one that parity forbids, and can shrink the spread between polarisations. r²SCAN+U misplaces the f levels of Ce, so the transitions from or to them are unreliable.", "The remaining notes are on the crystal's structure and ground state.", "The magnetic order is undecided, since the lowest states are too close to rank with confidence. The spins lie 7.5 Å or more apart and hardly couple, so they would be paramagnetic at all but the lowest temperatures."]}, "run_times": {"this_property": ["HSE06 single point with band energies (18 atoms, 18 k-points, bands at 2 k-points, spin-polarised): 5.6 min on 16 vCPUs (Intel Xeon).", "r²SCAN+U single point with independent-particle optics, 2 runs (18 atoms, 75 k-points, spin-polarised): 66 s (1 k-point for the optics, 61 empty bands) and 13 min (132 empty bands, k·p interpolation between the k-points) on 16 vCPUs (Intel Xeon).", "Together these used 5.2 vCPU-hours."]}}